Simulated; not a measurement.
{"formula": "Y2Si2O7", "space_group": "P2_1/m", "property": "electric field gradients and quadrupole couplings", "method": {"name": "r²SCAN", "program": "dft", "known_error": "In our tests on 74 crystals, 83 quadrupole couplings of various elements lay typically 10% from the measured ones, and within 25% four times in five, though small ones can be far off."}, "notes": ["The gradients are for atoms at rest. Vzz is the tensor's principal value of largest size. A coupling is the size of eQVzz/h, for the isotope's tabulated quadrupole moment Q (Stone, IAEA, INDC(NDS)-0833, 2021). A site's number counts its element's sites in the structure's order.", "The remaining notes are on the crystal's structure and ground state.", "A real form can lie above another if it is made at high pressure or temperature. DFT can also misrank two forms, as r²SCAN puts rutile above anatase, and hcp Co above bcc.", "The gap in r²SCAN is typically 20 to 30% too narrow, by our tests."], "caution": "The crystal's structure or ground state is in some doubt; see the notes after the results.", "values": {"sites": {"Y": {"Vzz_1e21_V_per_m2": 4.68, "asymmetry": 0.78}, "Si1": {"Vzz_1e21_V_per_m2": 4.6, "asymmetry": 0.05}, "Si2": {"Vzz_1e21_V_per_m2": 5.02, "asymmetry": 0.3}, "O1": {"Vzz_1e21_V_per_m2": 4.41, "asymmetry": 0.34, "Vzz_axis": "towards a neighbouring Si", "isotope": "17O", "quadrupole_coupling_size_MHz": 2.73, "highest_NQR_line_MHz": 0.802}, "O2": {"Vzz_1e21_V_per_m2": 4.31, "asymmetry": 0.51, "Vzz_axis": "towards a neighbouring Si", "isotope": "17O", "quadrupole_coupling_size_MHz": 2.67, "highest_NQR_line_MHz": 0.765}, "O3": {"Vzz_1e21_V_per_m2": 6.91, "asymmetry": 0.07, "Vzz_axis": "towards a neighbouring Si", "isotope": "17O", "quadrupole_coupling_size_MHz": 4.28, "highest_NQR_line_MHz": 1.28}, "O4": {"Vzz_1e21_V_per_m2": 4.34, "asymmetry": 0.56, "Vzz_axis": "at 12° to its shortest bond (to Si)", "isotope": "17O", "quadrupole_coupling_size_MHz": 2.69, "highest_NQR_line_MHz": 0.765}, "O5": {"Vzz_1e21_V_per_m2": 4.0, "asymmetry": 0.3, "Vzz_axis": "towards a neighbouring Si", "isotope": "17O", "quadrupole_coupling_size_MHz": 2.48, "highest_NQR_line_MHz": 0.73}}}, "structure": {"cell": {"a": 5.038, "b": 8.074, "c": 7.342, "beta": 108.82}, "sites": [["Y", "4f", 0.2296, 0.008, 0.2521], ["Si", "2e", 0.1532, 0.25, 0.5731], ["Si", "2e", 0.7131, 0.25, 0.1325], ["O", "2e", 0.428, 0.25, 0.1856], ["O", "2e", 0.9287, 0.25, 0.6871], ["O", "2e", 0.9897, 0.25, 0.3354], ["O", "4f", 0.2173, 0.5847, 0.9664], ["O", "4f", 0.3304, 0.0805, 0.5934]], "relaxed_in": "r²SCAN", "starting_structure": "a calculated one from the Materials Project"}, "ground_state": {"method": "r²SCAN", "program": "dft", "energy_above_hull_meV_per_atom": 6, "magnetic_order": "none"}, "notes_on_the_results": {"notes": ["By Löwdin's projections, O1's p orbital along the axis of Vzz holds 1.64 electrons, and the two across it 1.75 each on average; O3's p orbital along the axis of Vzz holds 1.62 electrons, and the two across it 1.78 each on average; O4's p orbital along the axis of Vzz holds 1.63 electrons, and the two across it 1.75 each on average. These counts move charge from anions to cations, so they compare only between sites with like neighbours, and to about 0.03 electron. So small an imbalance says little about the gradient.", "The remaining notes are on the crystal's structure and ground state.", "The crystal lies 6 meV per atom above another structure of this formula, a measured one (COD 2013549) in space group C2/m."]}, "run_times": {"this_property": ["r²SCAN single point with electric field gradients (22 atoms, 144 k-points): 8 s on 16 vCPUs (AMD EPYC).", "r²SCAN single point (22 atoms, 144 k-points): 10 s on 16 vCPUs (AMD EPYC).", "Together these used 4.8 vCPU-minutes."]}}